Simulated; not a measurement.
{"series": "On the fivefold site of the (01-12) face of a trifluoride of corner-sharing octahedra, a metal atom takes 3 HCOO in exchange for the surface's halide", "what_changes": "the compound", "about": "These values are gathered from the members' own records, and the series may have further members that aren't given here. A pair of members is compared in the methods that have both. The methods disagree on it if two put it in opposite orders, each by more than any stated margin, and it's otherwise too close to tell if one is within that margin. Signs are counted likewise. A percentage is null where the mean size is within the margin. Agreement between methods doesn't show that they're right.", "quantities": [{"quantity": "the energy to take up the last ligand from its acid, in eV", "methods_and_checks": ["A model of a step in thermal atomic layer etching. Materials and reagents are varied systematically, so this pair needn't be a known or workable etch. Each value is the energy of its equation's right side less the left, so a large positive one is a very unfavourable step. What isn't in square brackets is a gas. Each gas is the one written molecule, though some would condense or form dimers, as those of Al and Ga do strongly. Plane-wave PAW DFT, with no zero-point terms. Learned potentials proposed the structures, r²SCAN+rVV10 converged them, and any other method is a single point on those. RPBE has no dispersion term, so can put a state that dispersion binds, as it does a large adsorbed molecule, far too high. This sort missed our check against the temperatures at which chlorosilanes and TiCl₄ begin to etch fluoride powders, which tests only an order. Over 17 cases, the energy of an atom's whole removal from one flat face in r²SCAN+rVV10 put 28 of 38 like pairs (74%) in the measured order, where the mark was 75% and chance gives 50%. Those cases rest on seven slabs, and no other ligand or sort of surface was tested. With two or more ligands on the atom, one search alone can miss a far lower form. "], "members": [{"member": "AlF₃", "note": "[Al with 2 HCOO] + HCOOH → [Al with 3 HCOO] + HF. With 3 HCOO, 1 of the surface's own F has gone to a new site, and that state's energy includes this, on which the methods can differ much. By a learned potential, the surface with 3 HCOO on its Al atom and 3 F fewer is metastable by about 2.1 eV.", "r²SCAN+rVV10": 0.67, "HSE06-D3(BJ)": 0.74, "rev-vdW-DF2": 0.78, "ωB97M-V": 0.63}, {"member": "GaF₃", "note": "[Ga with 2 HCOO] + HCOOH → [Ga with 3 HCOO] + HF. By a learned potential, the surface with 3 HCOO on its Ga atom and 3 F fewer is metastable by about 1.3 eV.", "r²SCAN+rVV10": 0.29, "HSE06-D3(BJ)": 0.46, "rev-vdW-DF2": 0.41, "RPBE": 1.13, "ωB97M-V": 0.26}]}, {"quantity": "the energy for the atom to leave with its ligands, in eV", "methods_and_checks": ["A model of a step in thermal atomic layer etching. Materials and reagents are varied systematically, so this pair needn't be a known or workable etch. Each value is the energy of its equation's right side less the left, so a large positive one is a very unfavourable step. What isn't in square brackets is a gas. Each gas is the one written molecule, though some would condense or form dimers, as those of Al and Ga do strongly. Plane-wave PAW DFT, with no zero-point terms. Learned potentials proposed the structures, r²SCAN+rVV10 converged them, and any other method is a single point on those. RPBE has no dispersion term, so can put a state that dispersion binds, as it does a large adsorbed molecule, far too high. This sort missed our check against the temperatures at which chlorosilanes and TiCl₄ begin to etch fluoride powders, which tests only an order. Over 17 cases, the energy of an atom's whole removal from one flat face in r²SCAN+rVV10 put 28 of 38 like pairs (74%) in the measured order, where the mark was 75% and chance gives 50%. Those cases rest on seven slabs, and no other ligand or sort of surface was tested. With two or more ligands on the atom, one search alone can miss a far lower form. "], "members": [{"member": "AlF₃", "note": "[Al with 3 HCOO] → [vacancy] + Al(HCOO)₃. With 3 HCOO, 1 of the surface's own F has gone to a new site, and that state's energy includes this, on which the methods can differ much. By a learned potential, the surface with 3 HCOO on its Al atom and 3 F fewer is metastable by about 2.1 eV. In r²SCAN+rVV10 the vacancy can heal by 0.7 eV.", "r²SCAN+rVV10": 5.84, "HSE06-D3(BJ)": 5.14, "rev-vdW-DF2": 4.76, "ωB97M-V": 5.74}, {"member": "GaF₃", "note": "[Ga with 3 HCOO] → [vacancy] + Ga(HCOO)₃. By a learned potential, the surface with 3 HCOO on its Ga atom and 3 F fewer is metastable by about 1.3 eV. In r²SCAN+rVV10 the vacancy can heal by 1.1 eV.", "r²SCAN+rVV10": 5.27, "HSE06-D3(BJ)": 4.43, "rev-vdW-DF2": 3.98, "RPBE": 1.02, "ωB97M-V": 5.17}]}, {"quantity": "the energy of the whole removal from this site, in eV", "methods_and_checks": ["A model of a step in thermal atomic layer etching. Materials and reagents are varied systematically, so this pair needn't be a known or workable etch. Each value is the energy of its equation's right side less the left, so a large positive one is a very unfavourable step. What isn't in square brackets is a gas. Each gas is the one written molecule, though some would condense or form dimers, as those of Al and Ga do strongly. Plane-wave PAW DFT, with no zero-point terms. Learned potentials proposed the structures, r²SCAN+rVV10 converged them, and any other method is a single point on those. RPBE has no dispersion term, so can put a state that dispersion binds, as it does a large adsorbed molecule, far too high. This sort missed our check against the temperatures at which chlorosilanes and TiCl₄ begin to etch fluoride powders, which tests only an order. Over 17 cases, the energy of an atom's whole removal from one flat face in r²SCAN+rVV10 put 28 of 38 like pairs (74%) in the measured order, where the mark was 75% and chance gives 50%. Those cases rest on seven slabs, and no other ligand or sort of surface was tested. With two or more ligands on the atom, one search alone can miss a far lower form. "], "members": [{"member": "AlF₃", "note": "[surface] + 3 HCOOH → [vacancy] + Al(HCOO)₃ + 3 HF. In r²SCAN+rVV10 the vacancy can heal by 0.7 eV.", "r²SCAN+rVV10": 5.49, "HSE06-D3(BJ)": 5.08, "rev-vdW-DF2": 4.77, "RPBE": 3.61, "ωB97M-V": 5.28}, {"member": "GaF₃", "note": "[surface] + 3 HCOOH → [vacancy] + Ga(HCOO)₃ + 3 HF. In r²SCAN+rVV10 the vacancy can heal by 1.1 eV.", "r²SCAN+rVV10": 4.03, "HSE06-D3(BJ)": 3.64, "rev-vdW-DF2": 3.21, "RPBE": 2.18, "ωB97M-V": 3.9}], "agreement": {"margin": 0.03, "all methods but RPBE": {"on_each_member's_sign": {"agree": 2, "disagree": 0}, "on_each_pair's_order": {"agree": 1, "disagree": 0}}, "all methods": {"on_each_member's_sign": {"agree": 2, "disagree": 0}, "on_each_pair's_order": {"agree": 1, "disagree": 0}}, "HSE06-D3(BJ) against r²SCAN+rVV10": {"on_each_member's_sign": {"agree": 2, "disagree": 0}, "on_each_pair's_order": {"agree": 1, "disagree": 0}, "mean_difference": -0.4, "mean_absolute_difference_as_percent_of_the_mean_size": 8.4, "mean_absolute_difference_in_changes_between_members_as_percent_of_their_mean_size": 1.4}, "rev-vdW-DF2 against r²SCAN+rVV10": {"on_each_member's_sign": {"agree": 2, "disagree": 0}, "on_each_pair's_order": {"agree": 1, "disagree": 0}, "mean_difference": -0.77, "mean_absolute_difference_as_percent_of_the_mean_size": 16.2, "mean_absolute_difference_in_changes_between_members_as_percent_of_their_mean_size": 6.8}, "ωB97M-V against r²SCAN+rVV10": {"on_each_member's_sign": {"agree": 2, "disagree": 0}, "on_each_pair's_order": {"agree": 1, "disagree": 0}, "mean_difference": -0.17, "mean_absolute_difference_as_percent_of_the_mean_size": 3.6, "mean_absolute_difference_in_changes_between_members_as_percent_of_their_mean_size": 5.5}, "RPBE against r²SCAN+rVV10": {"on_each_member's_sign": {"agree": 2, "disagree": 0}, "on_each_pair's_order": {"agree": 1, "disagree": 0}, "mean_difference": -1.87, "mean_absolute_difference_as_percent_of_the_mean_size": 39.2, "mean_absolute_difference_in_changes_between_members_as_percent_of_their_mean_size": 2.1}}}, {"quantity": "the energy of the whole removal from the bulk crystal, in eV", "methods_and_checks": ["A model of a step in thermal atomic layer etching. Materials and reagents are varied systematically, so this pair needn't be a known or workable etch. Each value is the energy of its equation's right side less the left, so a large positive one is a very unfavourable step. What isn't in square brackets is a gas. Each gas is the one written molecule, though some would condense or form dimers, as those of Al and Ga do strongly. Plane-wave PAW DFT, with no zero-point terms. Learned potentials proposed the structures, r²SCAN+rVV10 converged them, and any other method is a single point on those. RPBE has no dispersion term, so can put a state that dispersion binds, as it does a large adsorbed molecule, far too high. This sort missed our check against the temperatures at which chlorosilanes and TiCl₄ begin to etch fluoride powders, which tests only an order. Over 17 cases, the energy of an atom's whole removal from one flat face in r²SCAN+rVV10 put 28 of 38 like pairs (74%) in the measured order, where the mark was 75% and chance gives 50%. Those cases rest on seven slabs, and no other ligand or sort of surface was tested. With two or more ligands on the atom, one search alone can miss a far lower form. "], "members": [{"member": "AlF₃", "note": "[Al's share of the crystal] + 3 HCOOH → Al(HCOO)₃ + 3 HF.", "r²SCAN+rVV10": 3.22, "HSE06-D3(BJ)": 2.98, "rev-vdW-DF2": 2.85, "RPBE": 2.19, "ωB97M-V": 3.07}, {"member": "GaF₃", "note": "[Ga's share of the crystal] + 3 HCOOH → Ga(HCOO)₃ + 3 HF.", "r²SCAN+rVV10": 2.2, "HSE06-D3(BJ)": 1.94, "rev-vdW-DF2": 1.69, "RPBE": 1.04, "ωB97M-V": 2.1}], "agreement": {"margin": 0.03, "all methods but RPBE": {"on_each_member's_sign": {"agree": 2, "disagree": 0}, "on_each_pair's_order": {"agree": 1, "disagree": 0}}, "all methods": {"on_each_member's_sign": {"agree": 2, "disagree": 0}, "on_each_pair's_order": {"agree": 1, "disagree": 0}}, "HSE06-D3(BJ) against r²SCAN+rVV10": {"on_each_member's_sign": {"agree": 2, "disagree": 0}, "on_each_pair's_order": {"agree": 1, "disagree": 0}, "mean_difference": -0.25, "mean_absolute_difference_as_percent_of_the_mean_size": 9.2, "mean_absolute_difference_in_changes_between_members_as_percent_of_their_mean_size": 2.0}, "rev-vdW-DF2 against r²SCAN+rVV10": {"on_each_member's_sign": {"agree": 2, "disagree": 0}, "on_each_pair's_order": {"agree": 1, "disagree": 0}, "mean_difference": -0.44, "mean_absolute_difference_as_percent_of_the_mean_size": 16.2, "mean_absolute_difference_in_changes_between_members_as_percent_of_their_mean_size": 13.7}, "ωB97M-V against r²SCAN+rVV10": {"on_each_member's_sign": {"agree": 2, "disagree": 0}, "on_each_pair's_order": {"agree": 1, "disagree": 0}, "mean_difference": -0.125, "mean_absolute_difference_as_percent_of_the_mean_size": 4.6, "mean_absolute_difference_in_changes_between_members_as_percent_of_their_mean_size": 4.9}, "RPBE against r²SCAN+rVV10": {"on_each_member's_sign": {"agree": 2, "disagree": 0}, "on_each_pair's_order": {"agree": 1, "disagree": 0}, "mean_difference": -1.1, "mean_absolute_difference_as_percent_of_the_mean_size": 40.4, "mean_absolute_difference_in_changes_between_members_as_percent_of_their_mean_size": 12.7}}}]}